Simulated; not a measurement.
{"formula": "CsBaCr3F12", "space_group": "C2/c", "property": "magnetic ground state among collinear orders", "method": {"name": "r²SCAN+U (U = 1 eV on Cr)", "program": "dft", "known_error": "On oxides and halides with a U in our tests, it told rightly whether a magnet has a net moment or is an antiferromagnet in 158 of 184, missed measured ordered moments by 0.3 μB on average, and gave an order to 10 of 11 that really have none. Its competing phases and elements may have used any of our builds. Put on one zero, their energies agreed within 0.13 meV per atom in nine of ten, but about one magnetic run in fifty ended in another state."}, "notes": ["The moments are spins alone, and a site's is that within a sphere whose radius is about 0.4 of its atom's shortest bond.", "A label such as Cr1 counts that element's sites, in the structure's order.", "In our tests on five chlorides and bromides, the gap in r²SCAN with a U was up to 1.5 eV too narrow. We have tested no fluoride, whose gap may be several eV too narrow."], "caution": "Some of these results are doubtful; see the notes after them.", "structure": {"cell": {"a": 17.181, "b": 9.883, "c": 14.988, "beta": 124.3}, "sites": [["Cs", "8f", 0.113, 0.1099, 0.4645], ["Ba", "8f", 0.1295, 0.3703, 0.0011], ["Cr", "8f", 0.0935, 0.1836, 0.7268], ["Cr", "8f", 0.0986, 0.4471, 0.2364], ["Cr", "8f", 0.2219, 0.1319, 0.2701], ["F", "4e", 0, 0.3901, 0.25], ["F", "4e", 0, 0.8765, 0.25], ["F", "8f", 0.0031, 0.1655, 0.5784], ["F", "8f", 0.0199, 0.4126, 0.0863], ["F", "8f", 0.0496, 0.3694, 0.7053], ["F", "8f", 0.1247, 0.0034, 0.2356], ["F", "8f", 0.1396, 0.2635, 0.2684], ["F", "8f", 0.1702, 0.1561, 0.1235], ["F", "8f", 0.1741, 0.4925, 0.3824], ["F", "8f", 0.1786, 0.2022, 0.8791], ["F", "8f", 0.1837, 0.2342, 0.6957], ["F", "8f", 0.197, 0.4861, 0.2155], ["F", "8f", 0.2237, 0.3939, 0.5817]], "relaxed_in": "r²SCAN+U (U = 1 eV on Cr)", "starting_structure": "a measured one from the Crystallography Open Database"}, "values": {"magnetic_order": "ferrimagnetic", "kind_of_order_is_decided_in_this_method": false, "net_moment_μB_per_formula_unit": 0.0, "site_moments_μB": {"Cr1": 2.36, "Cr2": [2.35, -2.35], "Cr3": -2.36, "F8": -0.03}, "list_of_orders": [{"order": "spins opposed in all of the Cr2–Cr2 pairs at 3.63 Å, all of the Cr1–Cr3 pairs at 3.63 Å, all of the Cr2–Cr3 pairs at 3.63 Å and none of the Cr2–Cr2 pairs at 5.98 Å", "energy_meV_per_magnetic_atom": -1.5}, {"order": "spins opposed in all of the Cr2–Cr2 pairs at 3.63 Å, all of the Cr1–Cr3 pairs at 3.63 Å, all of the Cr2–Cr3 pairs at 3.63 Å and all of the Cr2–Cr2 pairs at 5.98 Å", "energy_meV_per_magnetic_atom": -1.5}, {"order": "spins opposed in all of the Cr2–Cr2 pairs at 3.63 Å, all of the Cr1–Cr3 pairs at 3.63 Å, none of the Cr2–Cr3 pairs at 3.63 Å and all of the Cr2–Cr2 pairs at 5.98 Å", "energy_meV_per_magnetic_atom": -1.5}, {"order": "the ground state's order (spins opposed in all of the Cr2–Cr2 pairs at 3.63 Å, all of the Cr1–Cr3 pairs at 3.63 Å, half of the Cr2–Cr3 pairs at 3.63 Å and none of the Cr2–Cr2 pairs at 5.98 Å)", "energy_meV_per_magnetic_atom": -1.3}, {"order": "parallel spins", "energy_meV_per_magnetic_atom": 0}]}, "ground_state": {"method": "r²SCAN+U", "program": "dft", "energy_above_hull_meV_per_atom": 1}, "notes_on_the_results": {"notes": ["By their coarse meshes of k-points, the list's energies can be several meV off.", "The magnetic order is undecided, since the lowest states are too close to rank with confidence. One of them has a net moment of 3.0 μB per formula unit, and the values are for another. Its opposed Cr moments are equal, as in an antiferromagnet, and it counts as ferrimagnetic only because no symmetry relates their sites. Spins are opposed in all of the Cr2–Cr2 pairs at 3.63 Å and in half of the Cr2–Cr3 pairs at 3.64 Å. The pairs that F bridges at over 140° are Cr–F–Cr at 3.64 Å (140 to 146°), 2/3 opposed.", "No state is clearly lower than this one, of those found from 77 collinear starts. The list's distances and energies, per Cr, are from rougher runs with fewer k-points, on the structure relaxed from parallel spins. With the two compared states relaxed and with the full k-points, this state lies 2.0 meV per Cr below parallel spins. In the rougher runs, an opposed order at −1.5 meV per Cr has a gap in r²SCAN+U that is 0.47 eV wider than parallel spins'. The list leaves out further states, from −1.5 up.", "In its magnetic order, a distortion shifts atoms by up to 0.01 Å, which is averaged out in the structure that is given."]}}